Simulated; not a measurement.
{"subject": "A step of wet etching: the Si–O bond of Si(CH₃)₂F–OSiH₃, attacked in water by HF, with 3 further water molecules", "context": "The cluster is a free molecule that stands for one site of a low-k organosilicate, with no lattice to hold it. The etchant is met in dilute HF. Clusters and etchants are crossed systematically, so this needn't be a workable etch, and one step's rate isn't a film's etch rate.", "cluster_smiles": "C[Si:1](C)(F)[O:2][SiH3]", "etchant_smiles": "[FH:3]", "numbered_atoms": "1 is the centre, 2 leaves it, and 3 or an atom like it attacks. Protons on N, O, S and halogens are free to move, so the names are of the starting forms.", "total_charge": 0, "method": {"search": "A learned potential (OrbMol-v2), with a correction for the solvent that we fitted to DFT, searched at random for the complexes, intermediates and saddles, with protons passing directly or by way of the other molecules. It kept only paths on which the named etchant breaks the named bond, though a water may bind the centre too, and which leave the cluster's other bonds whole. So an attack by another of the molecules, on another bond or on a capping group may be faster. Most of that search ran on a quicker network that we taught to copy the potential, which then refined the lowest. All structures are closed shells, so no path by way of radicals, or of the solid's own electrons and holes, was searched.", "structures_and_vibrations": "B3LYP-D4 in PySCF, in a C-PCM continuum of water with SMD's radii (but at least 2 Å for metals), then converged the lowest candidates, followed each saddle downhill to both its ends by relaxations in short steps, and gave the vibrations, by differences of its forces. Its basis is def2-SVP on H to F, and def2-TZVP on heavier atoms without the main groups' f functions, with diffuse functions on N, chalcogens and halogens. Every structure, vibration and energy here is from DFT or beyond. ", "energies": "Final energies are single points by PySCF, in the def2-TZVPD basis with density fitting, in SMD's continuum of water at 25 °C, with SMD18's radii for Br and I and at least 2 Å for each metal. Elements past Kr have def2's scalar-relativistic core potentials, and there is no other relativity, no spin–orbit coupling and no counterpoise correction. The second continuum is C-PCM, with 1.2 times the van der Waals radii (1.32 Å for H, and at least 2.4 Å for metals) and no surface tensions. The values in a vacuum are on the same structures. There most ions with two or more negative charges don't bind their last electrons, which only the basis holds in. CCSD(T) is a composite estimate of its basis limit in a vacuum, with ωB97M-V's solvation energy added: Hartree–Fock in quadruple zeta, MP2's correlation extrapolated from triple and quadruple zeta (both by PySCF), and Psi4's DLPNO-CCSD(T) less its local MP2 in triple zeta, with its normal cut-offs, but for a tight one on pairs and looser ones on triples. The bases are jun-cc-pV(n+d)Z for H, B to F and Al to Cl, cc-pwCVnZ for the d block, and aug-cc-pwCVnZ less its highest diffuse shell for the heavier p block, with core potentials from Cu on. The d block's outer cores and the heavier p block's d shells are correlated, and other cores are frozen. On 14 small reactions of ours, the local approximation was 0.014 eV (0.6% of their mean size) from canonical CCSD(T) on average, and at most 0.04 eV (3%), and bound every complex a little too weakly.", "charges_and_bond_orders": "Charges, Wiberg's bond orders (both in intrinsic atomic orbitals) and frontier levels are ωB97M-V's in SMD. Atoms are numbered by their lines in that point's own structure, and angles are in degrees.", "free_energies": "A free energy adds to each method's energy the zero-point and thermal terms of a rigid rotor and harmonic oscillator, with Grimme's free-rotor entropy for soft modes, at 1 mol/L. Each state is the lowest arrangement that was found for it, with no symmetry number or entropy of conformers, so values are for one bond. Changes of conformer and of hydrogen bonds, the moves of protons away from an intermediate's centre or within the reactants' and products' complexes, and a metal's uptake of water are all taken to be fast.", "barriers_and_rates": "The barrier is the largest rise in free energy along the path, from the separate reactants, their complex, or any intermediate that is reached before that rise's top. B3LYP-D4, with estimated thermal terms, judges which minima off the path are so reached. But where such a minimum seemed deep enough to raise the barrier, and its way in lay within about 30 kJ/mol of that top, ωB97M-V at 25 °C settles it for all methods. Every method's barrier is along the path that is lowest by ωB97M-V, which needn't be its own lowest. Rates are Eyring's, with no tunnelling or recrossing. The continuum is that of pure water at 25 °C at every temperature, which is a rough stand-in for a hot or concentrated bath, and its own entropy is counted in the energy. Bringing molecules together costs a gas's entropy here, so a barrier from the separate reactants probably grows too fast with temperature, by roughly 15 kJ/mol in 100 K, and these rates give no reliable activation energy."}, "known_errors": "These calculations missed their check against measurements, in every method. On 31 measured rates of molecules in water, ωB97M-V's barriers are 13 kJ/mol (17%) off on average, which is over a hundredfold in rate. It orders 49 of 53 clearly different pairs of molecules' rates rightly, but its differences are about as far off as the measured ones are large. Against 19 etch rates of Si, Ge and their compounds, each taken as one site's barrier, it's 27 kJ/mol (30%) off, and orders only 16 of 21 clear pairs rightly, so it doesn't predict selectivities. Its 22 activation energies are 30 kJ/mol (51%) too low on average. No molecule tested an oxidation, fluoride's attack on Si, or any bond of Si or Ge but Si–O, and nothing tested HfO₂, ZrO₂, a low-k film or any III–V compound but AlN. For Si–O bonds, ωB97M-V's barriers are 13 kJ/mol (19%) too high on average for four methylsiloxanes with H₃O⁺ and OH⁻, but 30 (30%) too low against six etch rates of silica. In our own tests, three new searches in place of the one, with an earlier and less thorough way of following them up, moved 102 barriers by 4 kJ/mol (6%) on average, 13 of them by over 10, and by at most 26. Converging and vibrating the structures again in a triple-zeta basis on every atom moved 21 smaller cases' barriers by 1.2 kJ/mol (1.4%) on average, and by at most 4. The forces leave out the grid's response. Adding it, on a finer grid, moved 34 structures' free energies by 0.3 kJ/mol on average (0.4% of a typical barrier), and by at most 3.", "separate_reactants": {"about": "The zero of every level is the cluster alone at 1 mol/L, and the etchant together with its waters at 1 mol/L, each in the continuum.", "cluster": {"centre": "Si2", "centre's_charge": 1.8, "centre's_neighbours": [{"atoms": "Si2–O5", "group": "O(Si), which leaves", "length_ang": 1.638, "bond_order": 0.74, "charge": -1.01, "hydrogen_bonds_accepted": 0}, {"atoms": "Si2–C1", "group": "CH₃", "length_ang": 1.844, "bond_order": 0.83, "charge": -0.94, "angle_from_the_leaving_atom": 110}, {"atoms": "Si2–C3", "group": "CH₃", "length_ang": 1.846, "bond_order": 0.82, "charge": -0.94, "angle_from_the_leaving_atom": 111}, {"atoms": "Si2–F4", "group": "F", "length_ang": 1.638, "bond_order": 0.61, "charge": -0.6, "hydrogen_bonds_accepted": 0, "angle_from_the_leaving_atom": 105}], "highest_filled_eV": -10.592, "lowest_empty_eV": 0.923}, "etchant_with_its_waters": {"molecules": "HF + 3 H₂O", "highest_filled_eV": -11.694}}, "mechanism": "associative: the centre takes a new group, and the bond breaks afterwards", "lowest_path_found": [{"point": "the reactants' complex", "molecules": "Si₂C₂H₉OF + HF + 3 H₂O", "free_energy_at_25_C_kJ_per_mol": {"ωB97M-V": 31.5, "PBE0-D3(BJ)": 28.9, "r²SCAN-D4": 28.3, "LC-ωPBE-D3(BJ)": 32.1, "CCSD(T)": 34.1, "ωB97M-V in C-PCM": 36.2}, "energy_without_thermal_terms_by_ωB97M-V_kJ_per_mol": -21.0, "centre": "Si2", "centre's_charge": 1.77, "centre's_neighbours": [{"atoms": "Si2–O5", "group": "O(Si), which leaves", "length_ang": 1.655, "bond_order": 0.72, "charge": -1.0, "hydrogen_bonds_accepted": 1}, {"atoms": "Si2–C1", "group": "CH₃", "length_ang": 1.839, "bond_order": 0.84, "charge": -0.93, "angle_from_the_leaving_atom": 110}, {"atoms": "Si2–C3", "group": "CH₃", "length_ang": 1.843, "bond_order": 0.84, "charge": -0.93, "angle_from_the_leaving_atom": 111}, {"atoms": "Si2–F4", "group": "F", "length_ang": 1.642, "bond_order": 0.6, "charge": -0.58, "hydrogen_bonds_accepted": 1, "angle_from_the_leaving_atom": 104}]}, {"point": "saddle 1", "what": "Between the two ends of its descents, Si2–F7 forms, H20 moves from F7 to O8 and H21 moves from O8 to O9.", "unstable_mode_per_cm": "462i", "that_mode_mostly_changes": ["O8–H21", "O9–H21"], "free_energy_at_25_C_kJ_per_mol": {"ωB97M-V": 65.5, "PBE0-D3(BJ)": 68.6, "r²SCAN-D4": 59.4, "LC-ωPBE-D3(BJ)": 66.8, "CCSD(T)": 80.1, "ωB97M-V in C-PCM": 77.9}, "energy_without_thermal_terms_by_ωB97M-V_kJ_per_mol": 8.7, "centre": "Si2", "centre's_charge": 1.73, "centre's_neighbours": [{"atoms": "Si2–O5", "group": "O(Si), which leaves", "length_ang": 1.704, "bond_order": 0.66, "charge": -0.99, "hydrogen_bonds_accepted": 1}, {"atoms": "Si2–C1", "group": "CH₃", "length_ang": 1.875, "bond_order": 0.81, "charge": -0.91, "angle_from_the_leaving_atom": 118}, {"atoms": "Si2–C3", "group": "CH₃", "length_ang": 1.871, "bond_order": 0.81, "charge": -0.91, "angle_from_the_leaving_atom": 118}, {"atoms": "Si2–F4", "group": "F", "length_ang": 1.73, "bond_order": 0.48, "charge": -0.67, "hydrogen_bonds_accepted": 0, "angle_from_the_leaving_atom": 90}, {"atoms": "Si2–F7", "group": "F", "length_ang": 1.928, "bond_order": 0.32, "charge": -0.63, "hydrogen_bonds_accepted": 1, "angle_from_the_leaving_atom": 85}], "other_changing_bonds": [{"atoms": "F7–H20", "length_ang": 1.508, "bond_order": 0.16}, {"atoms": "O8–H21", "length_ang": 1.234, "bond_order": 0.4}, {"atoms": "O9–H21", "length_ang": 1.184, "bond_order": 0.44}]}, {"point": "intermediate 1", "what": "an adduct", "molecules": "Si₂C₂H₉OF₂⁻ + H₃O⁺ + 2 H₂O", "free_energy_at_25_C_kJ_per_mol": {"ωB97M-V": 65.2, "PBE0-D3(BJ)": 70.8, "r²SCAN-D4": 62.9, "LC-ωPBE-D3(BJ)": 69.8, "CCSD(T)": 74.5, "ωB97M-V in C-PCM": 78.2}, "energy_without_thermal_terms_by_ωB97M-V_kJ_per_mol": 2.9, "centre": "Si2", "centre's_charge": 1.74, "centre's_neighbours": [{"atoms": "Si2–O5", "group": "O(Si), which leaves", "length_ang": 1.708, "bond_order": 0.66, "charge": -0.99, "hydrogen_bonds_accepted": 1}, {"atoms": "Si2–C1", "group": "CH₃", "length_ang": 1.874, "bond_order": 0.8, "charge": -0.91, "angle_from_the_leaving_atom": 117}, {"atoms": "Si2–C3", "group": "CH₃", "length_ang": 1.874, "bond_order": 0.8, "charge": -0.91, "angle_from_the_leaving_atom": 118}, {"atoms": "Si2–F4", "group": "F", "length_ang": 1.757, "bond_order": 0.45, "charge": -0.66, "hydrogen_bonds_accepted": 0, "angle_from_the_leaving_atom": 89}, {"atoms": "Si2–F7", "group": "F", "length_ang": 1.877, "bond_order": 0.35, "charge": -0.62, "hydrogen_bonds_accepted": 1, "angle_from_the_leaving_atom": 86}]}, {"point": "saddle 2", "what": "Between the two ends of its descents, Si2–O5 breaks and H22 moves from O8 to O5.", "unstable_mode_per_cm": "305i", "that_mode_mostly_changes": ["O5–H22", "O8–H22"], "free_energy_at_25_C_kJ_per_mol": {"ωB97M-V": 68.8, "PBE0-D3(BJ)": 71.6, "r²SCAN-D4": 64.7, "LC-ωPBE-D3(BJ)": 71.7, "CCSD(T)": 76.4, "ωB97M-V in C-PCM": 78.1}, "energy_without_thermal_terms_by_ωB97M-V_kJ_per_mol": 17.6, "centre": "Si2", "centre's_charge": 1.75, "centre's_neighbours": [{"atoms": "Si2–O5", "group": "O(Si), which leaves", "length_ang": 1.962, "bond_order": 0.38, "charge": -0.96, "hydrogen_bonds_accepted": 1}, {"atoms": "Si2–C1", "group": "CH₃", "length_ang": 1.869, "bond_order": 0.81, "charge": -0.91, "angle_from_the_leaving_atom": 90}, {"atoms": "Si2–C3", "group": "CH₃", "length_ang": 1.87, "bond_order": 0.81, "charge": -0.91, "angle_from_the_leaving_atom": 91}, {"atoms": "Si2–F4", "group": "F", "length_ang": 1.678, "bond_order": 0.57, "charge": -0.58, "hydrogen_bonds_accepted": 1, "angle_from_the_leaving_atom": 84}, {"atoms": "Si2–F7", "group": "F", "length_ang": 1.732, "bond_order": 0.49, "charge": -0.67, "hydrogen_bonds_accepted": 0, "angle_from_the_leaving_atom": 171}], "other_changing_bonds": [{"atoms": "O5–H22", "length_ang": 1.301, "bond_order": 0.33}, {"atoms": "O8–H22", "length_ang": 1.133, "bond_order": 0.5}], "other_imaginary_modes_counted_as_real_per_cm": ["23i"]}, {"point": "the products' complex", "molecules": "SiC₂H₆F₂ + SiH₄O + 3 H₂O", "free_energy_at_25_C_kJ_per_mol": {"ωB97M-V": 20.3, "PBE0-D3(BJ)": 23.5, "r²SCAN-D4": 20.6, "LC-ωPBE-D3(BJ)": 24.7, "CCSD(T)": 21.9, "ωB97M-V in C-PCM": 26.4}, "energy_without_thermal_terms_by_ωB97M-V_kJ_per_mol": -29.8, "centre": "Si2", "centre's_charge": 1.85, "centre's_neighbours": [{"atoms": "Si2–O5", "group": "OH(Si), which leaves", "length_ang": 3.556, "bond_order": 0, "charge": -0.9, "hydrogen_bonds_accepted": 1}, {"atoms": "Si2–C1", "group": "CH₃", "length_ang": 1.836, "bond_order": 0.83, "charge": -0.94}, {"atoms": "Si2–C3", "group": "CH₃", "length_ang": 1.837, "bond_order": 0.83, "charge": -0.94}, {"atoms": "Si2–F4", "group": "F", "length_ang": 1.629, "bond_order": 0.63, "charge": -0.59, "hydrogen_bonds_accepted": 0}, {"atoms": "Si2–F7", "group": "F", "length_ang": 1.625, "bond_order": 0.63, "charge": -0.58, "hydrogen_bonds_accepted": 0}]}], "barrier": {"at_25_C_kJ_per_mol": {"ωB97M-V": 68.8, "PBE0-D3(BJ)": 71.6, "r²SCAN-D4": 64.7, "LC-ωPBE-D3(BJ)": 71.7, "CCSD(T)": 80.1, "ωB97M-V in C-PCM": 78.2}, "range_over_the_methods_kJ_per_mol": 15.4, "that_range_as_percent_of_ωB97M-V's_barrier": 22, "by_ωB97M-V_it_runs": "from the separate reactants to saddle 2", "its_parts_by_ωB97M-V_kJ_per_mol": {"energy_in_a_vacuum": 48.9, "the_continuum": -31.2, "zero_point_energy": 1.7, "thermal_enthalpy": 0.9, "minus_T_times_entropy": 48.5}, "the_same_rise_by_the_structures'_B3LYP-D4_kJ_per_mol": 82.4}, "rates": [{"celsius": 25, "barrier_by_ωB97M-V_kJ_per_mol": 68.8, "log10_of_the_rate_per_second_with_1_mol_per_L_of_etchant": {"ωB97M-V": 0.7, "PBE0-D3(BJ)": 0.3, "r²SCAN-D4": 1.5, "LC-ωPBE-D3(BJ)": 0.2, "CCSD(T)": -1.2, "ωB97M-V in C-PCM": -0.9}, "log10_of_the_dilute_rate_constant_from_the_separate_reactants_by_ωB97M-V_L_per_mol_s": 0.7}, {"celsius": 80, "barrier_by_ωB97M-V_kJ_per_mol": 78.3, "log10_of_the_rate_per_second_with_1_mol_per_L_of_etchant": {"ωB97M-V": 1.3, "PBE0-D3(BJ)": 0.9, "r²SCAN-D4": 1.9, "LC-ωPBE-D3(BJ)": 0.8, "CCSD(T)": -0.6, "ωB97M-V in C-PCM": -0.2}}], "net_reaction": {"about": "That bond's reaction with the neutral reagent, between separate molecules in the continuum with no explicit water, each at 1 mol/L but for water, which is pure. Against eight measured equilibria, ωB97M-V's net reactions are 28 kJ/mol (109%) too favourable for the four in which HF replaces a borate's OH, and 6 (47%) off on average for the rest. Against the NBS tables (Wagman et al., J. Phys. Chem. Ref. Data 11, Suppl. 2, 1982), ωB97M-V in SMD hydrates a lone HF 14 kJ/mol (43%) too weakly, and a water 4 kJ/mol (16%) too strongly, which by itself makes the side with HF too high.", "smiles": "C[Si](C)(F)O[SiH3] + F >> C[Si](C)(F)F + O[SiH3]", "free_energy_at_25_C_kJ_per_mol": {"ωB97M-V": -32.0, "PBE0-D3(BJ)": -29.9, "r²SCAN-D4": -34.8, "LC-ωPBE-D3(BJ)": -28.6, "CCSD(T)": -29.8, "ωB97M-V in C-PCM": -28.3}, "energy_without_thermal_terms_by_ωB97M-V_kJ_per_mol": -26.8}, "starts_in_the_search": 10250, "series": ["Si–OSiH₃, with F or CH₃ on the centre, in which what changes is the number of CH₃ groups on the centre", "Si(CH₃)₂F–OSiH₃ with each etchant"], "structures_ang": {"the separate cluster": ["C 0.854 1.786 1.025", "Si 0.630 0.085 0.349", "C -0.235 -1.114 1.454", "F 2.125 -0.522 0.061", "O -0.094 0.168 -1.118", "Si -0.979 -0.533 -2.313", "H -0.127 2.251 1.215", "H 1.411 1.756 1.975", "H 1.407 2.421 0.315", "H 0.296 -1.211 2.414", "H -0.294 -2.110 0.986", "H -1.261 -0.769 1.661", "H -0.070 -1.138 -3.316", "H -1.860 -1.585 -1.748", "H -1.803 0.515 -2.959"], "the reactants' complex": ["C 0.729 0.835 -1.415", "Si -0.457 1.326 -0.097", "C -1.321 2.939 -0.316", "F 0.389 1.412 1.307", "O -1.545 0.105 0.155", "Si -3.170 -0.107 0.439", "F 1.293 -3.016 -1.152", "O 3.474 -1.562 -0.192", "O 1.912 -0.993 2.024", "O -0.049 -2.287 0.707", "H 0.204 0.738 -2.379", "H 1.202 -0.129 -1.177", "H 1.518 1.596 -1.526", "H -1.973 3.162 0.544", "H -1.942 2.918 -1.227", "H -0.590 3.757 -0.419", "H -3.404 -1.564 0.532", "H -3.948 0.472 -0.681", "H -3.549 0.558 1.708", "H 0.683 -2.709 -0.377", "H 3.632 -0.790 -0.757", "H 2.785 -2.076 -0.662", "H 2.548 -1.101 1.276", "H 1.590 -0.078 1.949", "H -0.639 -1.554 0.436", "H 0.628 -1.851 1.298"], "saddle 1": ["C -1.948 -0.685 0.168", "Si -0.582 -0.203 1.358", "C -0.893 0.768 2.927", "F -0.528 -1.756 2.117", "O 1.033 -0.401 0.852", "Si 2.241 0.695 0.594", "F -0.473 1.490 0.441", "O -0.559 1.510 -2.079", "O 0.536 -0.431 -3.014", "O 1.131 -2.206 -1.217", "H -1.509 -1.025 -0.785", "H -2.610 0.163 -0.062", "H -2.555 -1.512 0.566", "H -0.009 1.378 3.176", "H -1.734 1.465 2.789", "H -1.113 0.116 3.786", "H 3.517 -0.058 0.691", "H 2.171 1.301 -0.757", "H 2.239 1.763 1.621", "H -0.538 1.507 -1.065", "H 0.003 0.509 -2.533", "H -1.495 1.488 -2.337", "H 1.380 -0.150 -3.407", "H 0.757 -1.139 -2.314", "H 0.451 -2.894 -1.139", "H 1.086 -1.694 -0.375"], "intermediate 1": ["C 0.406 -1.552 0.869", "Si 1.327 -0.125 0.077", "C 2.833 0.707 0.817", "F 2.272 -1.162 -0.979", "O 0.606 0.588 -1.297", "Si 1.169 0.593 -2.854", "F 0.281 1.059 1.091", "O -2.870 -1.309 2.337", "O -2.186 0.916 1.212", "O -2.155 0.733 -1.329", "H 0.249 -1.388 1.946", "H -0.592 -1.638 0.404", "H 0.924 -2.512 0.726", "H 3.776 0.231 0.513", "H 2.863 1.765 0.504", "H 2.775 0.703 1.917", "H 0.344 1.593 -3.579", "H 2.589 1.009 -2.921", "H 0.996 -0.717 -3.525", "H -2.342 0.847 0.198", "H -3.765 -1.606 2.105", "H -2.279 -2.010 2.015", "H -2.473 0.035 1.640", "H -1.162 0.973 1.263", "H -2.423 1.541 -1.795", "H -1.166 0.727 -1.355"], "saddle 2": ["C 0.832 1.539 0.478", "Si -0.660 1.270 -0.616", "C -0.666 1.573 -2.461", "F -2.015 0.563 0.076", "O -0.099 -0.589 -0.897", "Si -0.362 -1.624 -2.153", "F -1.364 2.805 -0.230", "O 0.360 -1.735 1.199", "O 2.678 -0.952 2.178", "O -1.752 -0.828 2.480", "H 0.591 1.234 1.510", "H 1.102 2.606 0.507", "H 1.705 0.956 0.153", "H 0.245 1.184 -2.940", "H -0.745 2.647 -2.686", "H -1.529 1.073 -2.933", "H -1.761 -1.542 -2.648", "H 0.552 -1.344 -3.289", "H -0.107 -3.006 -1.670", "H 2.889 -1.313 3.054", "H 1.231 -1.430 1.599", "H 0.181 -1.192 0.221", "H -0.384 -1.434 1.806", "H 2.669 0.012 2.300", "H -1.572 -0.228 3.221", "H -2.017 -0.246 1.740"], "the products' complex": ["C -1.094 -0.803 -1.666", "Si -1.260 -1.918 -0.217", "C 0.270 -2.643 0.498", "F -2.247 -3.144 -0.635", "O 0.186 0.991 1.229", "Si -0.024 0.700 2.840", "F -2.109 -1.174 0.951", "O 1.290 2.108 -2.215", "O -0.871 2.709 -0.608", "O 2.283 0.431 -0.293", "H -0.667 -1.359 -2.517", "H -2.073 -0.399 -1.968", "H -0.424 0.035 -1.430", "H 0.035 -3.280 1.365", "H 0.962 -1.851 0.819", "H 0.778 -3.258 -0.262", "H -1.387 1.167 3.179", "H 0.969 1.451 3.652", "H 0.111 -0.743 3.159", "H 1.809 2.913 -2.361", "H 0.493 2.401 -1.707", "H -1.683 2.329 -0.976", "H 1.012 0.717 0.735", "H -0.598 2.088 0.110", "H 2.229 -0.476 -0.630", "H 2.007 1.007 -1.052"]}, "run_times": ["search by a learned potential (OrbMol-v2) plus a model of solvation (26 atoms): 547 s on 32 vCPUs (AMD EPYC).", "convergence of saddles, with the descents to their ends, by B3LYP-D4 in C-PCM water, in PySCF, 2 runs (26 atoms): 457 to 679 s each on 8 vCPUs (AMD EPYC).", "relaxation of the lowest candidates by B3LYP-D4 in C-PCM water, in PySCF, 3 runs (26 atoms): 302 to 451 s each on 8 vCPUs (AMD EPYC, Intel Xeon).", "vibrations by B3LYP-D4 in C-PCM water, in PySCF, 6 runs (15 to 26 atoms): 158 to 839 s each on 16 vCPUs (AMD EPYC).", "search by a learned potential (OrbMol-v2) plus a model of solvation, 3 runs (11 to 15 atoms): 12 to 238 s each on 16 vCPUs (AMD EPYC).", "relaxation of the lowest candidates by B3LYP-D4 in C-PCM water, in PySCF, 5 runs (2 to 15 atoms): 12 to 198 s each on 4 vCPUs (AMD EPYC, Intel Xeon).", "vibrations by B3LYP-D4 in C-PCM water, in PySCF, 4 runs (2 to 11 atoms): 7 to 118 s each on 4 vCPUs (AMD EPYC, Intel Xeon).", "search by a learned potential (OrbMol-v2) plus a model of solvation, 2 runs (2 to 6 atoms): 11 to 18 s each on 4 vCPUs (AMD EPYC).", "def2-TZVPD single points in PySCF, in four functionals in SMD water, and in ωB97M-V also in C-PCM and a vacuum, 10 runs (2 to 26 atoms): 11 to 935 s each on 4 vCPUs (AMD EPYC, Intel Xeon)."]}